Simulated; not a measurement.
{"formula": "La2Ru2Sn2N", "space_group": "C2/m", "property": "optical response and colour of a metal", "method": {"name": "r²SCAN", "program": "dft", "known_error": "In our tests on 21 metals, its reflectance near 633 nm missed the measured one by 4 percentage points in the median, but by 19 to 28 in copper, TiN and AuAl₂, and in an earlier test by 38 in VN."}, "notes": ["The spectrum is that of independent particles, without local fields or spin–orbit coupling. The free electrons' damping isn't calculated, but taken as 0.1 eV. The transitions between bands are smeared by 0.1 eV, and their lifetimes, which would smooth peaks and dips, are left out.", "A reflectance is a flat surface's at normal incidence, and the colour is that of its mirror reflection in daylight. They and ε are means over polarisations. The film is free-standing and has that mean ε, and the sunlight is AM1.5G. The sphere is far smaller than the wavelength, and a value for a range is a mean over photon energy.", "r²SCAN misplaces the f levels of La, so the transitions from or to them are unreliable.", "The lowest plasmon is taken as the first energy at which ε₁ rises through zero with an ε₂ under 2, or under 5 if that zero is sharp. The strongest peak of energy loss can lie far higher. Over 8 eV ε₁ often grazes zero, so the plasmon can be many eV wide, and another zero could have counted. Its energy hasn't been tested against measurement."], "structure": {"cell": {"a": 11.909, "b": 4.26, "c": 7.614, "beta": 127.8}, "sites": [["La", "4i", 0.4505, 0, 0.7279], ["Ru", "4i", 0.1791, 0, 0.0651], ["Sn", "4i", 0.1657, 0, 0.702], ["N", "2a", 0, 0, 0]], "relaxed_in": "r²SCAN", "starting_structure": "a calculated one from the Alexandria database"}, "values": {"unscreened_plasma_energy_of_free_electrons_eV": 2.41, "least_unscreened_plasma_energy_over_polarisations_eV": 1.47, "polarisation_of_plasmon_and_onset": "in the direction in which the crystal conducts best", "lowest_plasmon_eV": 13.73, "interband_onset_eV": null, "reflectance_percent": {"450 nm": 48, "550 nm": 47, "633 nm": 46, "650 nm": 46}, "permittivity_at_633_nm": {"ε1": 6.5, "ε2": 16}, "interband_ε2": {"0.5 eV": 47, "0.75 eV": 33, "1 eV": 27, "1.25 eV": 22, "1.5 eV": 16, "2 eV": 16, "3 eV": 13, "5 eV": 8.2}, "colour_CIELAB": {"L*": 74, "a*": -1, "b*": -1, "C*": 1}, "sunlight_absorbed_by_an_opaque_piece_percent": 49, "daylight_through_a_10_nm_film_percent": 26, "width_of_hyperbolic_range_eV": 0.0, "absorption_of_a_small_sphere_in_water_um2_per_um3": {"400 to 700 nm": 14, "700 to 1350 nm": 6.4}, "mean_interband_ε2_from_800_to_2500_nm": 27}, "ground_state": {"method": "r²SCAN", "program": "dft", "energy_above_hull_meV_per_atom": 74, "magnetic_order": "none"}, "notes_on_the_results": {"notes": ["The free electrons' plasma energy is 2.41 eV (3.2 along b, 2.3 at 55° from a and 1.5 at 17° from c). The plasmon is given for light polarised in the direction in which the crystal conducts best. That polarisation's ε₁ first rises through zero at 1.44 eV, but with an ε₂ of 16 that is too damped to count as a plasmon. The lowest zero that is sharp, or has little loss, is the plasmon at 13.73 eV.", "For light polarised in the direction in which the crystal conducts best, the ε₂ of the transitions between bands is already over 1 at 0.3 eV, the lowest energy that is looked at, so no onset is given. A clear window, in which it stays under 1 just above the plasmon, is looked for only where the plasmon lies under 5 eV.", "At 633 nm, depending on the polarisation, the reflectance runs from 42 to 50%, a contrast of 8 points.", "The absorption of a small sphere of it in water has no strong, clear peak between 0.5 and 5 eV, but rises to 53 μm² per μm³ by 5 eV. The sphere's plasmon needs ε₁ near −3.5 and a small ε₂.", "From 2.43 eV to 5.71 eV, ε₁ is negative for one polarisation and positive for another, and that is the widest of several such stretches. But to count as hyperbolic it has to be larger in size than ε₂ in both, and no such range is 0.05 eV wide. Within that stretch it comes nearest at 2.90 eV, where ε is −5.3 + 17i at 17° from a and 4.5 + 14i at 21° from c."]}, "run_times": {"this_property": ["r²SCAN single point with independent-particle optics (7 atoms, 400 k-points, 200-point k-mesh for the optics, 123 bands, k·p interpolation between the k-points): 2.1 min on 4 vCPUs (AMD EPYC)."]}}